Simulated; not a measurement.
{"formula": "In7Sn5Bi", "space_group": "Cm", "property": "plasma frequency and Fermi velocity", "method": {"name": "r²SCAN", "program": "The DFT code and BoltzTraP2 26.3.1", "known_error": "In our tests on 28 metals, its plasma frequencies missed the measured ones by 13% in the median and were mostly too high, most of all in the magnets Fe and FeSn, at 1.7 and 2.6 times the measured."}, "notes": ["BoltzTraP2 interpolated the bands from 10637 irreducible k-points. The sums over the Fermi surface are at 300 K, without spin–orbit coupling. The plasma frequency is Drude's, unscreened. All electrons are taken to have one mean free path λ, which isn't calculated. Correlations that make electrons heavier are left out.", "The remaining notes are on the crystal's structure and ground state.", "r²SCAN puts grey tin, the reference for Sn, about 0.1 eV per atom too far below white tin, the metal (against the real difference in Mehl et al., arXiv:2010.07168). So a metal's formation energy can be about 0.1 eV too high for each Sn atom, as our fit to measured intermetallics also finds, with a wide scatter. That changes its energy above the hull only where elemental Sn is a competing phase."], "caution": "The crystal's structure or ground state is in some doubt; see the notes after the results.", "values": {"plasma_frequency_eV": 4.47, "rms_fermi_velocity_1e5_m_per_s": 7.04, "resistivity_times_mean_free_path_1e-16_ohm_m2": 18.8, "lowest_plasma_frequency_eV": 3.69, "highest_plasma_frequency_eV": 5.04, "resistivity_times_mean_free_path_along_best_axis_1e-16_ohm_m2": 15.0, "resistivity_times_mean_free_path_along_worst_axis_1e-16_ohm_m2": 26.0}, "structure": {"cell": {"a": 13.829, "b": 12.896, "c": 4.572, "beta": 116.05}, "sites": [["In", "2a", 0, 0, 0], ["In", "2a", 0.1723, 0, 0.6883], ["In", "2a", 0.4357, 0, 0.9671], ["In", "4b", 0.4081, 0.2751, 1.0605], ["In", "4b", 0.3095, 0.1278, 0.352], ["Sn", "2a", 0.5965, 0, 0.6671], ["Sn", "4b", 0.0798, 0.2102, 0.8157], ["Sn", "4b", 0.1957, 0.3249, 0.4606], ["Bi", "2a", 0.8233, 0, 0.2707]], "relaxed_in": "r²SCAN", "starting_structure": "a calculated one from the Alexandria database"}, "ground_state": {"method": "r²SCAN", "program": "dft", "energy_above_hull_meV_per_atom": 84, "magnetic_order": "none"}, "notes_on_the_results": {"notes": ["The plasma frequency is 5.04 eV at 5° from the normal to the ab plane, 4.58 at 5° from a and 3.69 along b, with a root mean square of 4.47. On their own k-mesh, these sums have 0.43 states per eV and atom at the Fermi level.", "The resistivity times λ is 15.0 × 10⁻¹⁶ Ω m² at 10° from the normal to the ab plane, 18.3 at 10° from a and 26.0 along b, with a harmonic mean of 18.8.", "The remaining notes are on the crystal's structure and ground state.", "The crystal's relaxation moved far from the starting structure."]}, "run_times": {"this_property": ["r²SCAN single point with band energies, 17 runs (13 atoms, 135 k-points): from 22 s (bands at 172 k-points) to 2.8 min (bands at 1,773 k-points) on 16 vCPUs, summing to 27 min.", "BoltzTraP2, band interpolation and Boltzmann transport, 4 runs (13 atoms, 8 bands): from 3 s (63 irreducible k-points) to 12 s (1,256 irreducible k-points) on 4 vCPUs (AMD EPYC), summing to 26 s.", "BoltzTraP2, band interpolation and Boltzmann transport, 2 runs (13 atoms, 8 bands): 46 s (3,371 irreducible k-points) and 5.0 min (10,637 irreducible k-points) on 32 vCPUs.", "Together these used 10 vCPU-hours."]}}